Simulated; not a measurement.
{"formula": "Gd2O2(CO3)", "space_group": "Cmcm", "property": "Bader charges", "method": {"name": "r²SCAN, with Bader's analysis of the density", "program": "our DFT code", "known_error": "In our tests on over 100 crystals, our DFT code's and VASP's mean charges of an element differed by 0.01 e in the median, and by about 0.3 e at most, in perchlorates, where our DFT code's match a calculation with all the electrons."}, "notes": ["Sites are numbered by element in the order of the structure's list, and are given only where an element's atoms differ by 0.05 e or more.", "A Bader charge is not an oxidation state: in a salt it's usually smaller, and in an alloy it also counts how the atoms share the space.", "Our own script averages the atoms' charges, and gives any maximum of the density on a bond between two like atoms of a non-metal or metalloid to those atoms.", "The remaining notes are on the crystal's structure and ground state.", "The gap in r²SCAN is typically 20 to 30% too narrow, by our tests.", "r²SCAN can choose the wrong magnetic order, or give one to a crystal that really has none."], "structure": {"cell": {"a": 3.826, "b": 6.915, "c": 15.305}, "sites": [["Gd", "8f", 0, 0.1651, 0.0939], ["C", "4c", 0, 0.428, 0.25], ["O", "4c", 0, 0.2444, 0.25], ["O", "8f", 0, 0.1638, 0.5574], ["O", "8f", 0, 0.4843, 0.6757]], "relaxed_in": "r²SCAN", "starting_structure": "a calculated one, made by putting other elements into a structure from the Materials Project or the Crystallography Open Database and relaxing it with the learned potential PET-OMat"}, "values": {"mean_charges_e": {"Gd": 2.19, "C": 2.37, "O": -1.35}, "charges_of_unlike_sites_e": {"O1": -1.3, "O2": -1.39, "O3": -1.34}, "mean_basin_volumes_Å3": {"Gd": 14.5, "C": 3.3, "O": 13.8}}, "ground_state": {"method": "r²SCAN", "program": "our DFT code", "energy_above_hull_meV_per_atom": 0, "magnetic_order": "antiferromagnetic"}, "run_times": {"this_property": ["Our DFT code, r²SCAN single point with Bader charges (16 atoms, 200 k-points, spin-polarised): 41 s on 16 vCPUs (AMD EPYC)."]}}